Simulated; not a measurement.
{"series": "Ru(cyclo[CCHCHCHCH])(Cp)* → Ru(Cp)* + cyclo[CCHCHCHCH]* (Cp is cyclopentadienyl, C5H5), on the clean faces of conductors", "what_changes": "the face", "about": "These values are gathered from the members' own records, and the series may have further members that aren't given here. A pair of members is compared in the methods that have both. The methods disagree on it if two put it in opposite orders, each by more than any stated margin, and it's otherwise too close to tell if one is within that margin. Signs are counted likewise. A percentage is null where the mean size is within the margin. Agreement between methods doesn't show that they're right.", "quantities": [{"quantity": "the reaction's energy, in eV", "methods_and_checks": ["Plane-wave PAW DFT. rev-vdW-DF2 made the structures and vibrations, from starts that learned potentials proposed, and r²SCAN+rVV10, optB88-vdW and RPBE are single points on those structures. optB88-vdW is close kin to rev-vdW-DF2, so their agreement shows little, and RPBE has no dispersion, so it binds large fragments too weakly. A star marks what is adsorbed. Each fragment is alone in its cell on a clean face, where a film that grows is crowded and rough. Energies are electronic, with no zero-point energy unless they say so. Against 9 binding energies of H, O and small molecules on Ru, Rh and Ir, derived from measurements, the mean absolute error was 0.33 eV (29% of the mean size) in rev-vdW-DF2, 0.49 (43%) in r²SCAN+rVV10, 0.33 (29%) in optB88-vdW and 0.29 (25%) in RPBE. In rev-vdW-DF2, all of them were too strong. RPBE's error is mostly that of NH₃ and two alkanes, which it binds too weakly or not at all. In rev-vdW-DF2, 7 differences between them of over 0.2 eV (0.61 on average) were 25% off, and 100% had the right sign. So rev-vdW-DF2 missed our pass mark (0.2 eV and 25%, with differences under 50% off and 85% right in sign). Trends between faces are barely tested. No measured case had a halogen, a precursor or a large ligand, or was on Mo or a compound. In all 26 whole reactions that were checked against tabulated enthalpies (of metal halides, carbonyls and RuO₄), all four methods put the way from the gaseous precursor to the film too far uphill, by a mean 1.6 to 1.9 eV a molecule (47% to 57% of the mean size). Their spread doesn't show this error, and how it's shared among the steps is unknown."], "members": [{"member": "CsCl-type RuSi(110)", "rev-vdW-DF2": 0.43, "r²SCAN+rVV10": 0.37, "optB88-vdW": 0.37, "RPBE": 0.26}, {"member": "Ru(0001)", "note": "Ru(cyclo[CCHCHCHCH])(Cp)* has a ring that lies on the slab, and holds its Ru by only one carbon, so it's well on the way to splitting.", "rev-vdW-DF2": 0.47, "r²SCAN+rVV10": 0.43, "optB88-vdW": 0.45, "RPBE": 0.3}, {"member": "Ru(10-11)", "note": "Ru(cyclo[CCHCHCHCH])(Cp)* has a ring that lies on the slab, and holds its Ru by only one carbon, so it's well on the way to splitting.", "rev-vdW-DF2": -0.05, "r²SCAN+rVV10": -0.06, "optB88-vdW": -0.01, "RPBE": -0.11}, {"member": "Ru(10-15)", "note": "Ru(cyclo[CCHCHCHCH])(Cp)* has a ring that lies on the slab, and holds its Ru by only one carbon, so it's well on the way to splitting. Ru(Cp)* has a ring that lies on the slab, and holds its Ru by only one carbon, so it's well on the way to splitting.", "rev-vdW-DF2": -0.94, "r²SCAN+rVV10": -1.16, "optB88-vdW": -0.86, "RPBE": -0.79}, {"member": "RuAl(100)", "rev-vdW-DF2": 0.02, "r²SCAN+rVV10": 0.15, "optB88-vdW": -0.06, "RPBE": -0.24}, {"member": "RuAl(110)", "note": "Ru(cyclo[CCHCHCHCH])(Cp)* has a ring that lies on the slab, and holds its Ru by only one carbon, so it's well on the way to splitting.", "rev-vdW-DF2": 0.06, "r²SCAN+rVV10": -0.13, "optB88-vdW": 0.09, "RPBE": -0.16}], "agreement": {"margin": 0.05, "all methods but RPBE": {"on_each_member's_sign": {"agree": 3, "disagree": 2, "too_close_to_tell": 1}, "on_each_pair's_order": {"agree": 11, "disagree": 2, "too_close_to_tell": 2}}, "all methods": {"on_each_member's_sign": {"agree": 3, "disagree": 2, "too_close_to_tell": 1}, "on_each_pair's_order": {"agree": 11, "disagree": 3, "too_close_to_tell": 1}}, "r²SCAN+rVV10 against rev-vdW-DF2": {"on_each_member's_sign": {"agree": 3, "disagree": 1, "too_close_to_tell": 2}, "on_each_pair's_order": {"agree": 12, "disagree": 1, "too_close_to_tell": 2}, "mean_difference": -0.065, "mean_absolute_difference_as_percent_of_the_mean_size": 33.0, "mean_absolute_difference_in_changes_between_members_as_percent_of_their_mean_size": 27.1}, "optB88-vdW against rev-vdW-DF2": {"on_each_member's_sign": {"agree": 4, "disagree": 0, "too_close_to_tell": 2}, "on_each_pair's_order": {"agree": 12, "disagree": 0, "too_close_to_tell": 3}, "mean_difference": -0.00167, "mean_absolute_difference_as_percent_of_the_mean_size": 15.7, "mean_absolute_difference_in_changes_between_members_as_percent_of_their_mean_size": 13.5}, "RPBE against rev-vdW-DF2": {"on_each_member's_sign": {"agree": 3, "disagree": 1, "too_close_to_tell": 2}, "on_each_pair's_order": {"agree": 11, "disagree": 1, "too_close_to_tell": 3}, "mean_difference": -0.122, "mean_absolute_difference_as_percent_of_the_mean_size": 52.3, "mean_absolute_difference_in_changes_between_members_as_percent_of_their_mean_size": 29.7}}}, {"quantity": "the barrier, as the rise from the reactants to the highest of them, the top and the products, in eV", "methods_and_checks": ["Plane-wave PAW DFT. rev-vdW-DF2 made the structures and vibrations, from starts that learned potentials proposed, and r²SCAN+rVV10, optB88-vdW and RPBE are single points on those structures. optB88-vdW is close kin to rev-vdW-DF2, so their agreement shows little, and RPBE has no dispersion, so it binds large fragments too weakly. A star marks what is adsorbed. Each fragment is alone in its cell on a clean face, where a film that grows is crowded and rough. Energies are electronic, with no zero-point energy unless they say so. Against 15 barriers of small molecules on Ru, Rh, Ir and NiAl, derived from measurements (three are those of functionals that match molecular beams, one of them RPBE), the mean absolute error was 0.41 eV (46% of the mean size) in rev-vdW-DF2, 0.50 (55%) in r²SCAN+rVV10, 0.35 (39%) in optB88-vdW and 0.16 (18%) in RPBE. On average rev-vdW-DF2 put the 7 from the gas 0.56 eV (77%) too low, the 5 splittings on the surface 0.29 eV (31%) too low and the 3 recombinations 0.28 eV (22%) too high. In rev-vdW-DF2, 29 differences between them of over 0.2 eV (0.87 on average) were 58% off, and 86% had the right sign. So rev-vdW-DF2 missed our pass mark (0.2 eV and 25%, with differences under 50% off and 85% right in sign). RPBE met it. Trends between faces are barely tested. No measured case had a halogen, a precursor or a large ligand, or was on Mo or a silicide. In all 26 whole reactions that were checked against tabulated enthalpies (of metal halides, carbonyls and RuO₄), all four methods put the way from the gaseous precursor to the film too far uphill, by a mean 1.6 to 1.9 eV a molecule (47% to 57% of the mean size). Their spread doesn't show this error, and how it's shared among the steps is unknown."], "members": [{"member": "CsCl-type RuSi(110)", "note": "On a rigid slab the saddle has no imaginary mode, so its lowest one is left out of the rates. ", "rev-vdW-DF2": 1.12, "r²SCAN+rVV10": 1.12, "optB88-vdW": 1.09, "RPBE": 0.97}, {"member": "Ru(0001)", "note": "Ru(cyclo[CCHCHCHCH])(Cp)* has a ring that lies on the slab, and holds its Ru by only one carbon, so it's well on the way to splitting.", "rev-vdW-DF2": 0.79, "r²SCAN+rVV10": 0.83, "optB88-vdW": 0.77}, {"member": "Ru(10-11)", "note": "Ru(cyclo[CCHCHCHCH])(Cp)* has a ring that lies on the slab, and holds its Ru by only one carbon, so it's well on the way to splitting.", "rev-vdW-DF2": 0.61, "r²SCAN+rVV10": 0.65, "optB88-vdW": 0.65, "RPBE": 0.68}, {"member": "Ru(10-15)", "note": "Ru(cyclo[CCHCHCHCH])(Cp)* has a ring that lies on the slab, and holds its Ru by only one carbon, so it's well on the way to splitting. Ru(Cp)* has a ring that lies on the slab, and holds its Ru by only one carbon, so it's well on the way to splitting.", "r²SCAN+rVV10": 0.67, "optB88-vdW": 0.7, "RPBE": 0.49}, {"member": "RuAl(100)", "rev-vdW-DF2": 0.68, "r²SCAN+rVV10": 0.73, "optB88-vdW": 0.63, "RPBE": 0.59}, {"member": "RuAl(110)", "note": "Ru(cyclo[CCHCHCHCH])(Cp)* has a ring that lies on the slab, and holds its Ru by only one carbon, so it's well on the way to splitting. ", "r²SCAN+rVV10": 0.67, "RPBE": 0.74}]}]}